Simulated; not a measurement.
{"material": "amorphous Ta₆₃Zr₂₆La₁₁ oxide", "family": "optical oxide films and glasses", "design": {"base": "Ta", "second": "La", "second_percent": 11, "third": "Zr", "third_percent": 26, "fourth": null, "fourth_percent": 0}, "nominal_atomic_percent": {"La": 3.37, "O": 69.33, "Ta": 19.33, "Zr": 7.98}, "method": "One cell of this glass, which learned potentials quenched from the melt and DFT then relaxed. One cell's values scatter about the glass's. Springs kept the hot anions from pairing. So fast a quench leaves more disorder than a real glass has, and the composition may really crystallise or unmix. VASP then calculated the cells in r²SCAN+rVV10 at one k-point, without spin. A cell counts as relaxed if no force is over 0.15 eV/Å. A learned potential proposes how the ions follow a strain or a field, and directions in which it slides are pinned. That can leave one cell's modulus a fifth too high. The moduli are Voigt's averages, an upper bound. Neighbours are counted within 1.32 times the cation's usual distance to its three nearest anions, and their means are over the cations. The mean bond length averages each kind of bond's median. The formation energy is from the elements' crystals and molecules, whose runs had their own cutoff and k-meshes, with no correction. The electrons' responses are plain r²SCAN's. The spectrum is of independent electrons on a finer mesh, with the empty bands raised by HSE06's shift. Tauc's line is fitted where α is 30,000 to 200,000 per cm, and no gap is given where it ends well below the cells' lowest transitions. The index is at 633 nm, from ε∞ in a finite field, with that spectrum's dispersion.", "check_against_measurements": {"summary": "Against measurements on dense films and bulk glasses of oxides and oxynitrides, this method's mean error, and its root-mean-square error in a change, were: density 1% low and 5% (45 cases); Young's modulus 18% low and 21% (29 cases); index 1% high and 3% (34 cases); dielectric constant κ 3% low and 37% (76 cases); Tauc gap 13% low and 23% (31 cases, and 1 with no value). Over amorphous materials of all sorts, they were 1% high and 2% for 50 bond lengths, and 1% high and 13% for 53 coordination numbers. No formation energy or thermal conductivity was compared.", "properties": {"density": {"bar": "met", "least_change_taken_as_resolved": "12%"}, "Young's modulus": {"bar": "missed, with an error in a change of 21% (23% among films), against a bar of 11% and 64% for predicting no change", "least_change_taken_as_resolved": "26%"}, "refractive index": {"bar": "missed, with an error in a change of 4.1% among films, against a bar of 3.5% and 19% for predicting no change", "least_change_taken_as_resolved": "7%"}, "dielectric constant κ": {"bar": "missed, with an error in a change of 37% (45% among films), against a bar of 15% and 90% for predicting no change", "least_change_taken_as_resolved": "57%"}, "Tauc gap": {"bar": "missed, with an error in a change of 23%, against a bar of 9% and 39% for predicting no change", "least_change_taken_as_resolved": "26%"}, "mean bond length": {"bar": "missed, with an error in a change of 2.7% among films, against a bar of 2% and 22% for predicting no change", "least_change_taken_as_resolved": "4%"}, "mean coordination number": {"bar": "missed, with an error in a change of 13% (15% among films), against a bar of 10% and 69% for predicting no change", "least_change_taken_as_resolved": "17%"}}}, "atoms_in_the_cell": {"La": 4, "O": 72, "Ta": 20, "Zr": 8}, "density_g_per_cm3": 7.275, "youngs_modulus_gpa": 112.566, "mean_coordination": 6.25, "mean_bond_length_angstrom": 2.101, "formation_energy_ev_per_atom": -3.276, "static_dielectric_constant": 21.356, "refractive_index": 2.145, "tauc_gap_ev": 4.677, "bulk_modulus_gpa": 105.562, "shear_modulus_gpa": 42.565, "electronic_dielectric_constant": 4.423, "hse06_gap_between_levels_at_gamma_ev": 4.621, "failures": [], "structure_from_the_learned_potential": {"cubic_cell_side_angstrom": 11.156, "positions_angstrom": {"La": [[0.044, 7.972, 1.532], [4.67, 10.356, 2.204], [2.619, 0.32, 5.414], [10.554, 1.926, 7.238]], "O": [[1.016, 4.51, 10.731], [9.237, 0.724, 4.695], [7.864, 9.747, 9.66], [5.947, 0.506, 8.976], [6.01, 0.179, 0.38], [1.058, 9.008, 8.267], [0.678, 0.558, 0.244], [9.823, 3.888, 3.347], [0.549, 2.71, 1.404], [5.402, 5.445, 8.338], [9.32, 3.026, 5.673], [3.405, 7.297, 7.74], [4.966, 1.628, 2.324], [1.613, 8.826, 5.422], [1.184, 7.005, 3.465], [5.194, 6.175, 0.244], [10.321, 3.064, 9.526], [1.533, 4.29, 3.437], [9.659, 9.432, 7.713], [3.308, 0.642, 0.253], [5.973, 8.64, 8.519], [1.26, 2.291, 5.531], [3.12, 4.466, 7.107], [3.682, 2.861, 4.779], [9.795, 9.3, 4.852], [7.057, 2.562, 7.31], [5.998, 5.214, 5.896], [2.505, 0.67, 2.988], [2.273, 2.519, 9.288], [2.806, 8.09, 10.206], [7.28, 2.164, 2.547], [7.113, 3.086, 4.684], [3.462, 4.914, 9.786], [0.588, 5.287, 5.372], [3.882, 9.638, 4.255], [8.006, 1.779, 11.068], [6.214, 4.071, 0.967], [4.151, 10.143, 9.537], [0.425, 11.044, 6.4], [5.196, 4.357, 3.344], [3.175, 5.767, 5.049], [4.177, 1.513, 7.4], [10.8, 7.361, 6.851], [0.73, 3.974, 7.335], [3.875, 9.914, 6.899], [2.538, 6.084, 1.061], [10.3, 0.516, 9.216], [11.118, 5.522, 1.781], [4.49, 6.971, 2.601], [8.569, 7.219, 8.498], [8.803, 9.366, 2.415], [7.22, 6.465, 2.94], [4.708, 7.555, 5.559], [5.215, 2.732, 10.274], [0.322, 10.1, 2.755], [2.119, 0.004, 8.789], [5.473, 0.914, 5.13], [7.401, 8.157, 5.989], [9.963, 6.803, 10.777], [6.498, 9.322, 3.758], [9.22, 5.65, 5.444], [9.64, 1.203, 2.282], [9.118, 4.599, 7.829], [0.126, 5.88, 8.763], [9.767, 7.059, 3.28], [3.016, 3.176, 1.35], [9.36, 3.917, 0.583], [5.287, 8.801, 0.359], [6.89, 10.529, 6.788], [2.825, 8.703, 1.827], [11.057, 9.153, 10.575], [7.369, 4.846, 9.921]], "Ta": [[1.575, 4.479, 1.456], [8.816, 2.384, 3.824], [2.116, 1.494, 1.409], [3.036, 9.014, 8.362], [6.052, 9.935, 10.098], [2.129, 3.942, 5.416], [3.671, 7.55, 0.59], [9.84, 10.671, 3.227], [10.578, 5.475, 6.918], [1.884, 4.293, 9.078], [5.515, 4.705, 10.074], [10.792, 5.539, 3.672], [0.563, 10.744, 9.793], [6.006, 1.07, 7.13], [5.371, 2.516, 3.917], [6.445, 2.088, 0.759], [11.127, 9.238, 6.232], [4.42, 5.934, 6.669], [5.779, 5.643, 2.168], [7.791, 8.786, 7.849]], "Zr": [[3.849, 1.128, 9.431], [5.534, 9.349, 5.545], [9.413, 4.92, 10.072], [10.484, 7.791, 9.095], [2.936, 7.668, 4.104], [10.05, 2.161, 0.123], [8.092, 8.054, 3.999], [7.738, 4.297, 6.3]]}}, "structure_relaxed_by_dft": {"cubic_cell_side_angstrom": 11.14, "positions_angstrom": {"La": [[0.127, 7.887, 1.502], [4.642, 10.34, 2.219], [2.689, 0.428, 5.457], [10.469, 1.769, 7.175]], "O": [[0.84, 4.422, 10.541], [9.385, 0.769, 4.763], [7.861, 9.851, 9.641], [5.939, 0.54, 8.972], [5.934, 0.168, 0.384], [1.081, 8.999, 8.199], [0.676, 0.52, 0.291], [9.941, 3.827, 3.393], [0.509, 2.693, 1.358], [5.334, 5.228, 8.281], [9.308, 3.084, 5.752], [3.495, 7.289, 7.78], [4.95, 1.632, 2.294], [1.656, 8.68, 5.464], [1.165, 6.926, 3.52], [5.101, 6.135, 0.294], [9.908, 2.987, 9.513], [1.61, 4.239, 3.313], [9.706, 9.5, 7.673], [3.28, 0.641, 0.258], [5.989, 8.671, 8.498], [1.308, 2.413, 5.631], [2.95, 4.51, 7.062], [3.774, 2.75, 4.752], [9.82, 9.283, 4.841], [7.048, 2.631, 7.29], [5.989, 5.274, 5.857], [2.491, 0.732, 3.024], [2.31, 2.542, 9.236], [2.784, 8.178, 10.198], [7.249, 2.097, 2.62], [7.186, 3.187, 4.655], [3.41, 4.968, 9.819], [0.636, 5.13, 5.408], [3.887, 9.648, 4.279], [7.959, 1.654, 11.135], [6.149, 4.025, 0.998], [4.15, 10.161, 9.512], [0.514, 11.007, 6.294], [5.169, 4.318, 3.382], [3.216, 5.749, 5.006], [4.182, 1.522, 7.366], [10.659, 7.337, 6.803], [0.412, 3.812, 7.61], [3.912, 9.915, 6.889], [2.31, 6.189, 0.933], [10.3, 0.497, 9.268], [11.055, 5.463, 1.805], [4.388, 6.899, 2.594], [8.583, 7.341, 8.62], [8.758, 9.395, 2.453], [7.16, 6.471, 2.953], [4.689, 7.552, 5.562], [5.167, 2.699, 10.291], [0.341, 10.036, 2.703], [2.111, 11.131, 8.764], [5.574, 0.92, 5.121], [7.435, 8.182, 6.006], [10.154, 6.615, 10.651], [6.471, 9.283, 3.761], [9.29, 5.634, 5.338], [9.626, 1.192, 2.322], [9.031, 4.871, 7.854], [0.607, 6.036, 8.508], [9.744, 7.06, 3.208], [2.96, 3.236, 1.249], [9.264, 3.84, 0.682], [5.248, 8.777, 0.353], [6.925, 10.564, 6.791], [2.816, 8.688, 1.876], [11.043, 9.082, 10.537], [7.244, 4.932, 9.984]], "Ta": [[1.446, 4.482, 1.209], [8.873, 2.4, 3.864], [2.106, 1.524, 1.417], [3.051, 9.023, 8.347], [6.036, 9.933, 10.077], [2.275, 3.916, 5.068], [3.635, 7.549, 0.591], [9.871, 10.637, 3.254], [10.631, 5.396, 6.931], [1.893, 4.331, 8.903], [5.388, 4.661, 10.094], [10.782, 5.569, 3.736], [0.584, 10.699, 9.819], [6.026, 1.107, 7.137], [5.518, 2.48, 3.888], [6.383, 2.054, 0.789], [0.018, 9.186, 6.231], [4.383, 5.912, 6.672], [5.732, 5.61, 2.194], [7.852, 8.864, 7.87]], "Zr": [[3.813, 1.152, 9.415], [5.562, 9.336, 5.57], [9.231, 4.822, 10.143], [10.581, 7.707, 9.042], [2.956, 7.68, 4.119], [9.96, 2.081, 0.135], [8.095, 8.04, 3.998], [7.727, 4.387, 6.319]]}}, "run_times": ["melt and quench on the learned potential PET-MAD-S 1.6 (with VASP's single points, to correct its pressure), 6 runs (98 to 104 atoms): 7,179 to 8,674 s each on 4 vCPUs (AMD EPYC).", "r²SCAN+rVV10 relaxation in VASP, 6 runs (98 to 104 atoms): 604 to 3,086 s each on 16 vCPUs (AMD EPYC, Intel Xeon).", "r²SCAN response to a field in VASP, 4 runs (98 to 104 atoms): 2,945 to 4,206 s each on 16 vCPUs (AMD EPYC).", "r²SCAN+rVV10 force constants in VASP, 4 runs (98 to 104 atoms): 832 to 1,490 s each on 16 vCPUs (AMD EPYC).", "r²SCAN+rVV10 elastic constants in VASP, 5 runs (98 to 104 atoms): 1,104 to 1,936 s each on 16 vCPUs (AMD EPYC, Intel Xeon).", "HSE06 levels in VASP, 4 runs (98 to 104 atoms): 356 to 508 s each on 16 vCPUs (AMD EPYC, Intel Xeon).", "r²SCAN optical spectrum in VASP, 4 runs (98 to 104 atoms): 1,072 to 1,788 s each on 16 vCPUs (AMD EPYC).", "r²SCAN+rVV10 elastic constants in VASP, with no result: 1,376 s on 16 vCPUs (AMD EPYC)."]}